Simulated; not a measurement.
{"formula": "CsTlAg2Cl4", "space_group": "I222", "property": "refractive index and optical absorption", "method": {"name": "r²SCAN+rVV10 by independent particles, moved to HSE06's gap, without excitons, local fields, phonons or spin–orbit coupling", "program": "dft", "known_error": "In our tests on 54 crystals with direct gaps over 1.2 eV, it missed the refractive index measured below the gap by 3% on average, while Abbe numbers were about a quarter too high, and absorption near the edge was often only half the measured."}, "notes": ["If p, d or f levels of Tl form a band edge, spin–orbit coupling mixes them, which can brighten a weak or forbidden transition, though not one that parity forbids.", "The onsets share the error of HSE06's gap. In our tests on 80 compounds of Cu or Ag, HSE06 missed the measured gap by 0.35 eV on average, and was usually too narrow.", "In our tests on five halides of Tl or Pb, HSE06's gap with the coupling was 0.4 to 1.0 eV narrower than the measured one.", "Coordinates of k are in the reciprocal axes of the conventional cell.", "The remaining notes are on the crystal's structure and ground state.", "r²SCAN+rVV10 puts Cu's and Ag's filled d levels too high, so such a compound's gap is typically 1 to 2 eV too narrow, and can close."], "caution": "Some of these results are doubtful; see the notes after them.", "values": {"refractive_index_at_long_wavelengths": 1.9, "electronic_permittivity": 3.61, "refractive_index_at_589_nm": 1.95, "refractive_index_at_589_nm_by_polarisation": {"along a": 1.98, "along b": 1.96, "along c": 1.92}, "birefringence_at_long_wavelengths": 0.058, "birefringence_at_589_nm": 0.059, "abbe_number": 23, "onset_of_direct_absorption_at_1_per_μm_eV": 4.05, "onset_above_band_gap_eV": 0.71, "onset_of_direct_absorption_at_10_per_μm_eV": 4.59, "direct_absorption_at_589_nm_per_μm": 0, "efficiency_of_an_ideal_solar_cell_0.5_μm_thick_by_direct_absorption_percent": 0.0}, "structure": {"cell": {"a": 7.566, "b": 7.807, "c": 8.001}, "sites": [["Cs", "2a", 0, 0, 0], ["Tl", "2c", 0, 0, 0.5], ["Ag", "4j", 0, 0.5, 0.192], ["Cl", "8k", 0.2274, 0.2903, 0.7776]], "relaxed_in": "r²SCAN+rVV10", "starting_structure": "a calculated one from the Alexandria database"}, "ground_state": {"method": "r²SCAN+rVV10", "program": "dft", "energy_above_hull_meV_per_atom": 56, "magnetic_order": "none"}, "notes_on_the_results": {"notes": ["Every transition is moved up by 0.93 eV, which makes the least direct gap 4.03 eV, as in HSE06. The band gap in HSE06 is 3.34 eV, and without phonons nothing is absorbed between the two.", "The transition across r²SCAN+rVV10's least direct gap, at a point near k = (0, 0, 0.33), is weak: its Kane energy 2|p|²/m is 0.31 eV, as a mean over polarisations (0.00 along a, 0.00 along b and 0.94 along c). The first transition at that point whose mean Kane energy is 1 eV or more lies 1.73 eV higher.", "The polarisations' onsets lie close together: their spread, from where one reaches 1 per μm to where all do, is 0.07 eV.", "Up to 11 eV, the mean ε₂, smoothed by 0.1 eV, has peaks of 3.9 at 6.0 eV, 4.3 at 7.5 eV, 2.9 at 8.4 eV and 3.6 at 10.1 eV.", "Spin–orbit coupling, which is left out, narrows the least direct gap by 0.32 eV, and may move the onsets by as much."]}, "run_times": {"this_property": ["HSE06 single point with band energies (8 atoms, 45 k-points, bands at 2 k-points): 16 s on 16 vCPUs (Intel Xeon).", "r²SCAN+rVV10 single point with independent-particle optics (8 atoms, 72 k-points, 36-point k-mesh for the optics, 86 bands, k·p interpolation between the k-points): 31 s on 4 vCPUs (AMD EPYC).", "r²SCAN+rVV10 single point with independent-particle optics (8 atoms, 72 k-points, 1 k-point for the optics, 18 empty bands): 22 s on 4 vCPUs (AMD EPYC).", "Together these used 7.8 vCPU-minutes."]}}